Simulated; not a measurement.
{"formula": "RbZr2(PO4)3", "space_group": "R-3c", "property": "point defect", "of": {"defect": "Ta on Zr's site"}, "method": {"name": "r²SCAN supercell at one k-point, searched from several starting structures in PBEsol, relaxed in VASP, given its energies by single points in our DFT code, corrected for its size, and set against HSE06's band edges", "program": "VASP 6.6.1 for the supercells' structures, with our DFT code for their energies, our DFT code for the band edges and the permittivity, and pydefect 0.10.1 for the correction", "known_error": "Twenty donors' levels were 0.15 eV from measured ones on average, but the seven deeper than 0.1 eV were 0.4 off and the worst 1.4; formation energies were 0.5 eV off for Schottky and Frenkel pairs, nearly all in halides, and a like calculation of neutral oxygen vacancies was 0.8 eV off. All those tests but the oxygen vacancies' had VASP's energies for the supercells, and not our DFT code's. The cells weren't relaxed again in our DFT code, which would usually change the energies only slightly. A capture's relaxation and emission peak are more sensitive to that."}, "notes": ["Charges from +1 to −3 were calculated, in a supercell of 108 atoms whose images lie 9.6 Å apart. There, at one mean-value k-point, away from Γ, VASP relaxed 19 defect structures with PBEsol, and then, with r²SCAN, the best at each charge that the defect held. A relaxation stops, often at its first step in the second functional, once it is predicted to gain under 4 meV more in the first or 8 meV in the second, and that gain is counted. One that runs out of steps may have up to 50 meV left. The size correction (after Kumagai and Oba) uses a static permittivity of 9.5 to 9.7 by axis.", "Where Ta has a partly filled d or f shell, its levels are less sure, since r²SCAN misplaces such a shell.", "Spin–orbit coupling is left out, though it is strong in the 5d shell of Ta, so any level or spin that involves that shell is less sure.", "The remaining notes are on the crystal's structure and ground state.", "The gap in r²SCAN is typically 20 to 30% too narrow, by our tests."], "caution": "Some of these results are doubtful; see the notes after them.", "values": {"host_band_gap_eV": 6.33, "stable_charges": [1, 0, -1], "transition_levels": [{"charges": "+1/0", "above_valence_band_eV": 4.8, "below_conduction_band_eV": 1.52}, {"charges": "0/-1", "above_valence_band_eV": 5.79, "below_conduction_band_eV": 0.53}], "formation_energy_with_fermi_level_at_valence_band_top_eV": {"+1": -3.74, "0": 1.06, "-1": 6.85}, "formation_energy_with_fermi_level_in_mid_gap_eV": -0.58, "growth_for_these_energies": {"favours_the_defect": "most", "chemical_potentials_from_elements_at_0_K_eV": {"Ta": -2.46, "Zr": -5.03}, "in_equilibrium_with": ["solid RbP₁₁ from the Materials Project", "solid TaO(PO₄) from the Materials Project", "solid RbTa₂O₄(PO₄) (structure by analogy)", "solid RbTa(PO₄)₂ from the Materials Project"]}, "unpaired_electrons": {"+1": 0, "0": 1, "-1": 2}, "capture_of_a_carrier": {"charge_before": 0, "captures": "hole", "zero_phonon_line_eV": 4.8, "relaxation_energy_eV": 1.1, "mean_phonon_energy_meV": 112, "huang_rhys_factor": 9.8, "classical_barrier_to_nonradiative_capture_eV": 3.11, "emission_peak_if_radiative_eV": 3.7, "emission_width_at_300_K_eV": 0.84}}, "structure": {"cell": {"a": 8.707, "c": 24.529}, "sites": [["Rb", "6b", 0, 0, 0], ["Zr", "12c", 0, 0, 0.1511], ["P", "18e", 0.2848, 0, 0.25], ["O", "36f", 0.0262, 0.2017, 0.9004], ["O", "36f", 0.0548, 0.2143, 0.2009]], "relaxed_in": "r²SCAN", "starting_structure": "a calculated one from the Materials Cloud three-dimensional crystals database, as copied in the data set Massive Atomic Diversity"}, "ground_state": {"method": "r²SCAN", "program": "our DFT code", "energy_above_hull_meV_per_atom": 0, "magnetic_order": "none"}, "notes_on_the_results": {"notes": ["Aligned by the mean electrostatic potential, HSE06's valence-band top lies 0.81 eV below r²SCAN's, and its conduction-band bottom 0.38 eV above r²SCAN's, whose gap is 5.13 eV with the supercell's settings. Unless it is said below, a deep level stays put while those edges move, so its depth changes by that edge's shift.", "The formation energies and levels are from single points in our DFT code with r²SCAN, at the same k-point, on the structures that VASP relaxed: the perfect cell's and the defect's at charges of +1, 0 and −1. The elements' energies are our DFT code's too, as the chemical potentials are. The structures, the spins, the orbitals that decide which states count and the relaxation that follows a capture are VASP's. So are r²SCAN's own gap and band edges above, and the energy by which the perfect crystal traps a carrier, which therefore compares only roughly with the energies here. Any other structure's energy is VASP's, plus the two codes' difference at the nearest of those charges.", "At a charge of +1, it has 6 O at 1.98 Å, where Zr had 6 O at 2.08 Å. At a charge of 0, with one unpaired electron and 90% of the atoms' spin on one Ta, it has 6 O at 2.02 to 2.07 Å, where Zr had 6 O at 2.08 Å. At a charge of −1, with two unpaired electrons and 83% of the atoms' spin on one Ta, it has 6 O at 2.08 to 2.13 Å, where Zr had 6 O at 2.08 Å.", "At a charge of 0 the defect can capture a hole from the valence-band top, which frees 4.80 eV. The atoms then move, by 2.0 amu^½ Å in mass-weighted distance, and give 1.10 eV to phonons, so the emission peaks at 3.70 eV. Of that relaxation, 0.40 eV is the correction for the cell's size, mostly for the ions' polarisation beyond it. The motion and its forces are only those within the cell. By the forces that set off that motion, the phonons' mean energy is 112 meV, and so the Huang–Rhys factor is 9.8. That makes the band 0.83 eV wide at half its height in the cold, and 0.84 eV at 300 K. The two states' parabolas cross 3.1 eV up, which is the classical barrier to capture without light. Any error in HSE06's gap passes into these energies. Stiff modes rule the phonons' mean energy, so the Huang–Rhys factor is a lower bound. This isn't the light of a transition within Ta's own d or f shells, which wasn't calculated. The hole is taken from its band's edge, though by this method it first traps itself in this crystal, by 0.80 eV, which would lower the zero-phonon line by as much. In our tests in GaN, this method's emission peaks were 0.15 to 0.9 eV too low.", "O₂ is taken as no richer than at 1000 K and 1 bar, and all else is at 0 K. With the Fermi level less than 3.74 eV above the valence-band top its energy is below zero, so it would form until it had pushed the Fermi level back.", "By this method, the last electron at a charge of −1 is bound hardly more deeply, if at all, than one that traps itself in the perfect crystal, which gains 0.84 eV with its self-interaction avoided. So it may belong or pass to the host, and that charge may not be stable. Each charge's spin was chosen at a k-point that splits degenerate levels, and in PBEsol unless another came close there, so a higher one may be the true one. Only the nearest neighbours are listed, so longer bonds may be left out. HSE06 often makes so wide a gap too narrow, by a few tenths of an eV or, in the widest, by over 2 eV, so levels may lie further from one edge or both than is given, and one just inside the true gap may be missed. The edges' error also passes into the formation energies of charged states, and of those with a shallow or localised carrier."]}, "run_times": {"this_property": ["Our DFT code, r²SCAN single point (36 atoms, 25 k-points): 17 s on 4 vCPUs (Intel Xeon).", "Our DFT code, HSE06 single point with band energies (36 atoms, 16 k-points, bands at 2 k-points): 89 s on 16 vCPUs (AMD EPYC).", "Our DFT code, r²SCAN single point with band energies (36 atoms, 50 k-points, bands at 4 k-points): 13 s on 16 vCPUs (Intel Xeon).", "Our DFT code, r²SCAN DFPT Γ-point phonons, permittivity and Born charges with their ground state (36 atoms, 25 k-points, further k-points of its own for the field's response): 81 s on 16 vCPUs (AMD EPYC).", "pydefect, finite-size charge corrections, 23 runs: 2 to 4 s each on 4 vCPUs, summing to 57 s.", "Our DFT code, r²SCAN single point, 4 runs (108 atoms, 1 k-point): from 85 s to 4.8 min (spin-polarised, charged cell) on 4 vCPUs (Intel Xeon), summing to 12 min.", "Its runs, timed or not, include those on the perfect crystal, and any on an element, but not those behind its hull of competing phases."]}}